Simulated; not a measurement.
{"formula": "ZrPt", "space_group": "Cmcm", "property": "relaxed structure and ground state", "method": {"name": "PBEsol", "program": "VASP 6.6.1", "in_general": "The crystal is relaxed with density functional theory in VASP, a plane-wave PAW code, using PBEsol, a GGA functional, with spin. DFT starts from a learned potential's guess (PET-MAD or PET-OMat) where that lies near the starting structure, and from the starting structure too where the guess goes far. A few collinear magnetic orders are tried wherever a moment survives, and the relaxation keeps the starting symmetry unless such an order lowers it. All this is at 0 K, for perfectly ordered crystals, without zero-point energy, spin–orbit coupling, a Hubbard U or long-range dispersion forces. VASP gives the energies, forces and stresses, and our own optimiser moves the atoms and the cell, with the stress corrected for the finite cutoff."}, "values": {"volume_Å3_per_atom": 18.69, "density_g_per_cm3": 12.72, "formation_energy_eV_per_atom": -1.101, "band_gap_eV": 0.0, "magnetic_order": "none"}, "structure": {"cell": {"a": 3.399, "b": 10.302, "c": 4.269}, "sites": [["Zr", "4c", 0, 0.1416, 0.25], ["Pt", "4c", 0, 0.4086, 0.25]], "relaxed_in": "PBEsol", "starting_structure": "a calculated one from the Materials Project", "before_relaxation": {"space_group": "Cmcm", "cell": {"a": 3.433, "b": 10.407, "c": 4.282}, "sites": [["Zr", "4c", 0, 0.1413, 0.25], ["Pt", "4c", 0, 0.4077, 0.25]]}}, "notes_on_the_results": {"notes": ["Relaxed ZrPt: space group Cmcm, 4 atoms in the primitive cell, 18.69 Å³ per atom, 12.72 g/cm³", "Neighbours: Zr has 7 Pt (1 at 2.75, 4 at 2.78 and 2 at 2.94 Å) and 8 Zr (2 at 3.40, 4 at 3.53 and 2 at 3.61 Å). Pt has 7 Zr (1 at 2.75, 4 at 2.78 and 2 at 2.94 Å) and 2 Pt at 2.85 Å.", "Formation energy: −1.101 eV per atom, from hcp Zr (space group P6_3/mmc) and fcc Pt (space group Fm-3m).", "Magnetism: no moments. No lower state came from starting with parallel spins.", "Band gap (PBEsol): none, so it is a metal. The density of states at the Fermi level, averaged over about 0.1 eV, is 0.40 per eV per atom."]}, "run_times": {"this_calculation": ["VASP, PBEsol single point, 3 runs (4 atoms, light settings): from 15 s (320 k-points) to 26 s (320 k-points, spin-polarised) on 16 vCPUs (Intel Xeon), summing to 60 s.", "The learned potential PET-OMat, finite-difference Hessian to precondition DFT's relaxation, 2 runs (4 atoms): 9 to 12 s each on 4 vCPUs (AMD EPYC).", "VASP, PBEsol relaxation, 2 runs (4 atoms, 3 steps): 43 s (240 k-points) and 2.4 min (1,536 k-points) on 16 vCPUs.", "VASP, PBEsol single point with band energies (4 atoms, 576 k-points, bands at 256 k-points): 47 s on 16 vCPUs (Intel Xeon).", "Together these used 80 vCPU-minutes."]}}